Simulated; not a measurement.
{"formula": "Y8Pd2Au", "space_group": "C2/m", "property": "relaxed structure and formation energy", "method": {"name": "r²SCAN", "program": "dft", "known_error": "On alloys and other crystals with few anions or none in our tests, it missed measured formation enthalpies by 0.05 eV per atom and volumes by 1.5% on average. Its competing phases and elements may have used any of our builds. Put on one zero, their energies agreed within 0.13 meV per atom in nine of ten, but about one magnetic run in fifty ended in another state."}, "notes": ["The values with spin–orbit coupling rest on a further run, with no atom moved and the spins started along c. All the others leave it out.", "The hull is built from a list of measured and predicted phases of these elements, in the same method. Most of those were relaxed by a learned potential and then loosely by DFT, which in a few left the potential's cell as it was.", "In our tests the cohesive energies of 22 transition metals missed by 0.4 eV per atom on average, and a compound carries its elements' errors in proportion.", "The states at the Fermi level are averaged over about 0.1 eV.", "A label such as Y1 counts that element's sites, in the structure's order.", "The formation energy is relative to hcp Y (ferromagnetic in r²SCAN, unlike the real metal; the moments lower that metal by about 40 meV per Y atom), fcc Pd (ferromagnetic in r²SCAN, unlike the real metal; the moments lower that metal by about 10 meV per Pd atom) and fcc Au.", "Our list of phases has no other structure of this formula, so none was compared."], "caution": "Some of these results are doubtful; see the notes after them.", "values": {"formation_energy_eV_per_atom": -0.477, "energy_above_hull_meV_per_atom": 67, "cohesive_energy_eV_per_atom": 4.53, "band_gap_eV": 0.0, "states_at_fermi_level_per_eV_per_atom": 0.98, "unenhanced_sommerfeld_coefficient_mJ_per_K2_per_mol_of_atoms": 2.3, "density_g_per_cm3": 6.24, "volume_Å3_per_atom": 27.11, "magnetic_order": "ferromagnetic", "kind_of_order_is_decided_in_this_method": true, "net_moment_μB_per_formula_unit": 0.73, "formation_energy_with_spin_orbit_eV_per_atom": -0.483, "band_gap_with_spin_orbit_eV": 0.0, "states_at_fermi_level_with_spin_orbit_per_eV_per_atom": 0.97, "dimensions_of_bonding": 3, "is_polar": false, "nearest_neighbours_Å": {"Y–Pd": 2.75, "Y–Au": 3.06}, "neighbours": {"Y1": "1 Au at 3.06 Å, 2 Pd at 3.28 Å and 10 Y at 3.46 to 3.85 Å", "Y2": "3 Pd (1 at 2.79 and 2 at 3.15 Å), 1 Au at 3.10 Å and 9 Y at 3.42 to 3.85 Å", "Y3": "3 Pd (1 at 2.81 and 2 at 3.41 Å) and 8 Y at 3.42 to 3.54 Å", "Y4": "1 Pd at 2.75 Å, 2 Au at 3.10 Å and 8 Y at 3.45 to 3.74 Å", "Pd": "9 Y (3 at 2.75 to 2.81 and 6 at 3.15 to 3.41 Å)", "Au": "8 Y (2 at 3.06 and 6 at 3.10 Å) [cube]"}, "lowest_mixture_of_other_formulas": [{"formula": "Y3Pd", "space_group": "Pnma", "share_of_atoms": 0.727, "formation_energy_eV_per_atom": -0.481, "structure_is_from": "the Materials Project"}, {"formula": "Y2Au", "space_group": "Pnma", "share_of_atoms": 0.273, "formation_energy_eV_per_atom": -0.709, "structure_is_from": "the Materials Project"}], "energy_above_that_mixture_meV_per_atom": 67}, "structure": {"cell": {"a": 17.877, "b": 5.144, "c": 6.775, "beta": 106.83}, "sites": [["Y", "4i", 0.0916, 0, 0.4577], ["Y", "4i", 0.1721, 0, 0.9879], ["Y", "4i", 0.2969, 0, 0.6658], ["Y", "4i", 0.4658, 0, 0.2133], ["Pd", "4i", 0.32, 0, 0.2729], ["Au", "2a", 0, 0, 0]], "relaxed_in": "r²SCAN", "before_relaxation": {"source": "a calculated one from the Alexandria database", "space_group": "C2/m", "cell": {"a": 17.796, "b": 5.116, "c": 6.826, "beta": 105.58}, "sites": [["Y", "4i", 0.0919, 0, 0.4596], ["Y", "4i", 0.1702, 0, 0.9833], ["Y", "4i", 0.2965, 0, 0.6684], ["Y", "4i", 0.4669, 0, 0.22], ["Pd", "4i", 0.3158, 0, 0.2701], ["Au", "2a", 0, 0, 0]]}}, "notes_on_the_results": {"notes": ["DFT reaches this structure both by itself and after a learned potential has taken the relaxation's first steps. No distortion of lower symmetry was looked for, except any that an order of spins or orbitals brings, so the crystal may be unstable against one.", "DFT often gives a metal weak moments that the real one lacks, so this one's may not be real."]}, "run_times": {"relaxation_and_ground_state": ["The learned potential PET-MAD, first guess at the structure, which DFT may not use (11 atoms): 18 s on 4 vCPUs (AMD EPYC).", "r²SCAN single point, 3 runs (11 atoms): from 18 s (120 k-points, light settings) to 35 s (36 k-points, spin-polarised) on 4 vCPUs (AMD EPYC), summing to 84 s.", "r²SCAN single point, 12 runs (11 atoms): from 18 s (120 k-points, spin-polarised, light settings) to 44 s (320 k-points, spin-polarised) on 16 vCPUs (AMD EPYC), summing to 4.7 min.", "r²SCAN relaxation, 2 runs (11 atoms, spin-polarised): 24 s (64 k-points, 4 steps) and 71 s (144 k-points, 8 steps) on 16 vCPUs (AMD EPYC).", "r²SCAN single point with band energies (11 atoms, 320 k-points, bands at 233 k-points, spin-polarised): 73 s on 16 vCPUs (AMD EPYC).", "r²SCAN single point with density of states (11 atoms, 72 k-points, 576-point k-mesh for the density of states, spin-polarised): 34 s on 16 vCPUs (AMD EPYC).", "r²SCAN+SOC single point with density of states (11 atoms, 72 k-points, 576-point k-mesh for the density of states): 2.3 min on 16 vCPUs (AMD EPYC).", "Together these used 2.9 vCPU-hours."]}}